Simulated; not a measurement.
{"formula": "Pd20Sb7", "space_group": "R-3", "property": "optical response and colour of a metal", "method": {"name": "r²SCAN", "program": "dft", "known_error": "In our tests on 21 metals, its reflectance near 633 nm missed the measured one by 4 percentage points in the median, but by 19 to 28 in copper, TiN and AuAl₂, and in an earlier test by 38 in VN."}, "notes": ["The spectrum is that of independent particles, without local fields or spin–orbit coupling. The free electrons' damping isn't calculated, but taken as 0.1 eV. The transitions between bands are smeared by 0.1 eV, and their lifetimes, which would smooth peaks and dips, are left out.", "A reflectance is a flat surface's at normal incidence, and the colour is that of its mirror reflection in daylight. They and ε are means over polarisations. The film is free-standing and has that mean ε, and the sunlight is AM1.5G. The sphere is far smaller than the wavelength, and a value for a range is a mean over photon energy.", "The lowest plasmon is taken as the first energy at which ε₁ rises through zero with an ε₂ under 2, or under 5 if that zero is sharp."], "structure": {"cell": {"a": 11.825, "c": 11.097}, "sites": [["Pd", "6c", 0, 0, 0.3773], ["Pd", "18f", 0.0258, 0.2415, 0.4497], ["Pd", "18f", 0.0365, 0.1889, 0.1896], ["Pd", "18f", 0.0469, 0.2501, 0.9406], ["Sb", "3a", 0, 0, 0], ["Sb", "18f", 0.0397, 0.2311, 0.686]], "relaxed_in": "r²SCAN", "starting_structure": "a measured one from the Crystallography Open Database"}, "values": {"unscreened_plasma_energy_of_free_electrons_eV": 3.02, "least_unscreened_plasma_energy_over_polarisations_eV": 2.57, "polarisation_of_plasmon_and_onset": "across c", "lowest_plasmon_eV": null, "interband_onset_eV": null, "reflectance_percent": {"450 nm": 45, "550 nm": 53, "633 nm": 56, "650 nm": 56}, "permittivity_at_633_nm": {"ε1": -4.0, "ε2": 16}, "interband_ε2": {"0.5 eV": 103, "0.75 eV": 56, "1 eV": 40, "1.25 eV": 27, "1.5 eV": 20, "2 eV": 16, "3 eV": 10, "5 eV": 6.2}, "plasmonic_quality_−ε1/ε2_at_633_nm": 0.25, "colour_CIELAB": {"L*": 78, "a*": 0, "b*": 7, "C*": 7}, "sunlight_absorbed_by_an_opaque_piece_percent": 40, "daylight_through_a_10_nm_film_percent": 31, "width_of_hyperbolic_range_eV": 0.0, "absorption_of_a_small_sphere_in_water_um2_per_um3": {"400 to 700 nm": 21, "700 to 1350 nm": 5.7}, "mean_interband_ε2_from_800_to_2500_nm": 44}, "ground_state": {"method": "r²SCAN", "program": "dft", "energy_above_hull_meV_per_atom": 0, "magnetic_order": "none"}, "notes_on_the_results": {"notes": ["The DFT code found the electrons' ground state again for the spectrum, with its own PAW datasets, at the structure that an earlier build had relaxed. The spectrum's ε₁ includes, at each photon energy, the part from the empty bands above those that are summed, and from the atoms' cores where their datasets allow that.", "The free electrons' plasma energy is 3.02 eV (3.2 across c and 2.6 along c). The plasmon is given for light polarised across c, where the crystal conducts best. That polarisation's ε₁ first rises through zero at 2.97 eV, but with an ε₂ of 10 that is too damped to count as a plasmon. That polarisation has no plasmon up to 24 eV.", "For light polarised across c, the ε₂ of the transitions between bands is already over 1 at 0.3 eV, the lowest energy that is looked at, so no onset is given.", "The absorption of a small sphere of it in water has no strong, clear peak between 0.5 and 5 eV, but rises to 66 μm² per μm³ by 5 eV. The sphere's plasmon needs ε₁ near −3.5 and a small ε₂.", "From 2.98 eV to 3.59 eV, ε₁ is negative for one polarisation and positive for another, and that is the widest of several such stretches. But to count as hyperbolic it has to be larger in size than ε₂ in both, and no such range is 0.05 eV wide. Within that stretch it comes nearest at 3.12 eV, where ε is 0.39 + 10i across c and −0.53 + 10i along c."]}, "run_times": {"this_property": ["r²SCAN single point with independent-particle optics (27 atoms, 160 k-points, 235 empty bands, k·p interpolation between the k-points): 4.4 min on 16 vCPUs (Intel Xeon)."]}}